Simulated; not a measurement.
{"formula": "MgMnRhCu", "space_group": "I-4m2", "property": "altermagnetism and spin splitting", "method": {"name": "r²SCAN", "program": "dft", "known_error": "Its classing of a given order agreed with a second analysis for all 137 antiferromagnets in our tests, so it is as sure as the calculated order and structure."}, "notes": ["The remaining notes are on the crystal's structure and ground state.", "r²SCAN can give a metal moments that are too large, or that the real one lacks, and can choose the wrong order."], "caution": "The crystal's structure or ground state is in some doubt; see the notes after the results.", "values": {"is_altermagnet": false, "largest_spin_moment_within_a_sphere_μB": 3.93}, "structure": {"cell": {"a": 4.079, "c": 6.776}, "sites": [["Mg", "2a", 0, 0, 0], ["Mn", "2b", 0, 0, 0.5], ["Rh", "2c", 0, 0.5, 0.25], ["Cu", "2d", 0, 0.5, 0.75]], "relaxed_in": "r²SCAN", "starting_structure": "a calculated one from the Alexandria database"}, "ground_state": {"method": "r²SCAN", "program": "dft", "energy_above_hull_meV_per_atom": 39, "magnetic_order": "antiferromagnetic"}, "notes_on_the_results": {"notes": ["In the calculated order, spins are parallel out to 4.08 Å, and opposed in all of the Mn–Mn pairs at 4.45 Å and in none at 5.77 Å. The real crystal's pattern can be another.", "It isn't an altermagnet, since a translation takes one spin's atoms to the other's, which makes the two spins' bands the same at every k-point. None of the orders that were searched is one.", "The remaining notes are on the crystal's structure and ground state.", "The crystal's relaxation began in space group F-43m with 4 atoms in the primitive cell, and didn't keep that symmetry.", "Against the structure on which the magnetic orders were first compared, the lowest one's relaxation strains the crystal by up to 10.5%."]}}